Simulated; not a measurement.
{"formula": "Y3Al5O12", "space_group": "Ia-3d", "property": "a dopant's or impurity's charge states, levels and formation energy", "of": {"defect": "N on O's site"}, "series": ["Guests on O's site in Y3Al5O12 (Ia-3d)", "N on O's site in different crystals"], "results": {"r²SCAN": {"method": {"name": "r²SCAN supercell at one k-point, searched from several starting structures in PBEsol, corrected for its size, and set against HSE06's band edges, with the energies of the states that are stable or nearly so from a larger supercell of 160 atoms", "program": "VASP 6.6.1 for the supercells and the alignment of the band edges, and our DFT code for the host's permittivities, gap in HSE06 and competing phases, with our own scripts for the search, the relaxations and the size correction", "known_error": "As it's run here, 23 levels of single acceptors were 0.20 eV from measured ones on average, or 48% of their mean depth, and mostly too deep. It gave no value for 1 more, which may be the harder ones. The tests of the method as it's run here weren't blind: the calculation, and our rules for which values count, were refined after results on those cases had been seen, though nothing was fitted to them. With earlier builds and no larger supercell, a blind test missed our pass mark on 15 acceptors, whose depths were 0.20 eV from measured ones on average (75% of the mean depth), and mostly too large. Formation energies were checked only for 8 interstitial 3d metals in Si, and were 0.43 eV (16%) from measured ones on average, and mostly too low.", "formation_energies": "They are VASP's, all raised by 0.01 eV, which is our DFT code's difference from it on single points at a charge of −1, each with its own elements. That is because VASP's PAW files here are lighter. At a charge of +5 the shifted energy still lies about 0.31 eV above our DFT code's."}, "values": {"host_band_gap_in_HSE06_eV": 6.25, "stable_charges": [5, 4, 3, 1, 0, -1], "further_charges_may_be_stable": true, "transition_levels": [{"charges": "+5/+4", "above_valence_band_eV": 0.16, "below_conduction_band_eV": 6.09}, {"charges": "+4/+3", "above_valence_band_eV": 1.39, "below_conduction_band_eV": 4.87}, {"charges": "+3/+1", "above_valence_band_eV": 1.47, "below_conduction_band_eV": 4.79}, {"charges": "+1/0", "above_valence_band_eV": 1.67, "below_conduction_band_eV": 4.59}, {"charges": "0/-1", "above_valence_band_eV": 2.85, "below_conduction_band_eV": 3.41}], "formation_energy_with_fermi_level_at_valence_band_top_eV": {"+5": -3.61, "+4": -3.46, "+3": -2.07, "+2": -0.56, "+1": 0.86, "0": 2.53, "-1": 5.38}, "formation_energy_with_fermi_level_in_mid_gap_eV": 2.25, "growth_for_these_energies": {"favours_the_defect": "most", "chemical_potentials_from_elements_at_0_K_eV": {"N": -1.03, "O": -4.18}, "in_equilibrium_with": ["N₂ gas at 1000 K and 1 bar", "solid AlN from the Materials Project", "solid YAlO₃ from the Materials Project"]}, "unpaired_electrons": {"+5": 0, "+4": 1, "+3": 2, "+1": 2, "0": 1, "-1": 0}}, "bader_charges": {"method": "Bader's partition of r²SCAN's density in our DFT code, on VASP's structures and spins, in units of e. They are usually much smaller than formal charges.", "by_the_cell's_charge": {"+5": {"guest": 0.5, "atom_that_it_replaces": -1.64, "nearest_neighbours": [{"element": "O", "count": 2, "mean_charge": -0.77, "in_the_perfect_crystal": -1.64}]}, "+4": {"guest": 0.18, "atom_that_it_replaces": -1.64, "nearest_neighbours": [{"element": "O", "count": 2, "mean_charge": -0.98, "in_the_perfect_crystal": -1.64}]}, "+3": {"guest": -0.13, "atom_that_it_replaces": -1.64, "nearest_neighbours": [{"element": "O", "count": 1, "mean_charge": -0.78, "in_the_perfect_crystal": -1.64}]}, "+1": {"guest": -1.08, "atom_that_it_replaces": -1.64, "nearest_neighbours": [{"element": "Y", "count": 2, "mean_charge": 2.25, "in_the_perfect_crystal": 2.25}, {"element": "Al", "count": 2, "mean_charge": 2.58, "in_the_perfect_crystal": 2.59}]}, "0": {"guest": -1.63, "atom_that_it_replaces": -1.64, "nearest_neighbours": [{"element": "Y", "count": 2, "mean_charge": 2.24, "in_the_perfect_crystal": 2.25}, {"element": "Al", "count": 2, "mean_charge": 2.57, "in_the_perfect_crystal": 2.59}]}, "−1": {"guest": -2.2, "atom_that_it_replaces": -1.64, "nearest_neighbours": [{"element": "Y", "count": 2, "mean_charge": 2.2, "in_the_perfect_crystal": 2.25}, {"element": "Al", "count": 2, "mean_charge": 2.57, "in_the_perfect_crystal": 2.59}]}}}, "second_code": {"method": "Our DFT code repeated the stable states in r²SCAN as single points on VASP's structures and spins, with its own PAW files and its own energies of the elements. It then searched each for a lower electronic state, with the spin free and the atoms held. The structures, the band edges, any change in a larger supercell and any hydrogen-like estimate are taken from the first calculation, so those aren't checked.", "levels_above_valence_band": {"(+5/+4)": {"VASP_eV": 0.16, "dft_eV": 0.3, "difference_as_percent_of_the_gap": 2.2}, "(+4/+3)": {"VASP_eV": 1.39, "dft_eV": 1.42, "difference_as_percent_of_the_gap": 0.5}, "(+3/+1)": {"VASP_eV": 1.47, "dft_eV": 1.54, "difference_as_percent_of_the_gap": 1.2}, "(+1/0)": {"VASP_eV": 1.67, "dft_eV": 1.67, "difference_as_percent_of_the_gap": 0.0}, "(0/−1)": {"VASP_eV": 2.85, "dft_eV": 2.83, "difference_as_percent_of_the_gap": -0.3}}, "formation_energy_from_the_elements_in_mid_gap": {"VASP_eV": 5.39, "dft_eV": 5.4, "difference_as_percent": 0.1}, "search_by_charge": {"+5": "It found no state more than 0.05 eV lower.", "+4": "It found no state more than 0.05 eV lower.", "+3": "It found no state more than 0.05 eV lower.", "+1": "It found no state more than 0.05 eV lower.", "0": "It found no state more than 0.05 eV lower.", "−1": "It found no state more than 0.05 eV lower."}}, "g0w0": {"method": "Our DFT code ran G₀W₀ from r²SCAN, without spin–orbit coupling, on the host's own cell, with a k-mesh of 2×2×2, and on the defect's closed shells, with the supercell's 80 sites and one k-point. A closed shell's quasiparticle gives the level with the atoms held, and our own code corrects that for the cell's size, taking its charge as a point. VASP's energy of the relaxation that follows is added where an electron leaves, and subtracted where one arrives. A level that takes several electrons at once is the mean of its steps. These levels weren't converged in the cell's size or checked against measurements, and a d or f level can depend strongly on the functional from which G₀W₀ starts.", "host's_gap_eV": 7.38, "levels": {"(+5/+4)": {"r²SCAN's_level_as_percent_of_HSE06's_gap": 3, "G₀W₀'s_level_above_its_valence_band_eV": 0.33, "as_percent_of_its_gap": 4, "steps": [{"from_charge": 5, "to_charge": 4, "G₀W₀'s_level_with_the_atoms_held_eV": 1.88, "change_in_a_larger_supercell_eV": -0.04}]}, "(0/−1)": {"r²SCAN's_level_as_percent_of_HSE06's_gap": 46, "G₀W₀'s_level_above_its_valence_band_eV": 3.33, "as_percent_of_its_gap": 45, "steps": [{"from_charge": -1, "to_charge": 0, "G₀W₀'s_level_with_the_atoms_held_eV": 2.22, "r²SCAN's_relaxation_energy_eV": 1.13, "change_in_a_larger_supercell_eV": -0.01}]}}}}, "HSE06": {"method": {"name": "HSE06 supercell at one k-point, with the atoms relaxed from where r²SCAN left them after a search in PBEsol, and corrected for its size, with r²SCAN's changes of energy in a larger supercell of 160 atoms", "program": "Our DFT code, after the semilocal runs in VASP 6.6.1, with our own scripts for the search, the relaxations and the size correction", "known_error": "As it's run here, 22 levels of single acceptors were 0.12 eV from measured ones on average, or 29% of their mean depth. It gave no value for 2 more, which may be the harder ones. The tests of the method as it's run here weren't blind: the calculation, and our rules for which values count, were refined after results on those cases had been seen, though nothing was fitted to them."}, "values": {"host_band_gap_eV": 6.28, "stable_charges": [5, 4, 3, 0, -1], "further_charges_may_be_stable": true, "transition_levels": [{"charges": "+5/+4", "above_valence_band_eV": 0.44, "below_conduction_band_eV": 5.85}, {"charges": "+4/+3", "above_valence_band_eV": 1.57, "below_conduction_band_eV": 4.72}, {"charges": "+3/0", "above_valence_band_eV": 1.67, "below_conduction_band_eV": 4.61}, {"charges": "0/-1", "above_valence_band_eV": 2.74, "below_conduction_band_eV": 3.55}], "capture_of_a_carrier": {"charge_before": 0, "captures": "electron", "zero_phonon_line_eV": 3.55, "mean_phonon_energy_meV": 68, "huang_rhys_factor": 18.2, "classical_barrier_to_nonradiative_capture_eV": 1.08, "emission_peak_if_radiative_eV": 2.31, "emission_width_at_300_K_eV": 0.73}}}, "DD-RSH-CAM": {"method": {"name": "DD-RSH-CAM supercell at one k-point, with the atoms relaxed from where r²SCAN left them after a search in PBEsol, and also from where the other hybrid did, and corrected for its size, with r²SCAN's changes of energy in a larger supercell of 160 atoms", "program": "Our DFT code, after the semilocal runs in VASP 6.6.1, with our own scripts for the search, the relaxations and the size correction", "known_error": "As it's run here, 20 levels of single acceptors were 0.53 eV from measured ones on average, or 122% of their mean depth, and mostly too deep. We count that as a miss. It gave no value for 4 more, which may be the harder ones. The tests of the method as it's run here weren't blind: the calculation, and our rules for which values count, were refined after results on those cases had been seen, though nothing was fitted to them."}, "values": {"host_band_gap_eV": 8.08, "stable_charges": [5, 4, 3, 0, -1], "further_charges_may_be_stable": true, "transition_levels": [{"charges": "+5/+4", "above_valence_band_eV": 1.61, "below_conduction_band_eV": 6.47}, {"charges": "+4/+3", "above_valence_band_eV": 2.69, "below_conduction_band_eV": 5.38}, {"charges": "+3/0", "above_valence_band_eV": 2.95, "below_conduction_band_eV": 5.13}, {"charges": "0/-1", "above_valence_band_eV": 4.08, "below_conduction_band_eV": 3.99}], "capture_of_a_carrier": {"charge_before": -1, "captures": "hole", "zero_phonon_line_eV": 4.08, "mean_phonon_energy_meV": 71, "huang_rhys_factor": 18.6, "classical_barrier_to_nonradiative_capture_eV": 1.46, "emission_peak_if_radiative_eV": 2.77, "emission_width_at_300_K_eV": 0.77}}}}, "formation_energy_from_the_elements_in_mid_gap": {"about": "The guest comes from its element at 0 K, and any atom that it replaces returns to its own, so no compound limits their chemical potentials. The Fermi level is in the middle of HSE06's gap, and each method has its own lowest charge there. The elements have r²SCAN's structures and magnetic orders in each method, but for weak moments and moves worth under 0.05 eV, and any change that r²SCAN found in a larger supercell is added in each. Unless it's noted otherwise, the r²SCAN and rev-vdW-DF2 values are VASP's, shifted by our DFT code's difference from it on single points in r²SCAN. The HSE06 value comes from the same code and supercells as its levels, with no dispersion forces. The rev-vdW-DF2 value comes from single points in VASP on r²SCAN's structures and spins, at each charge within 0.5 eV of the lowest in r²SCAN. HSE06's and rev-vdW-DF2's formation energies haven't been checked against measurements.", "r²SCAN": {"program": "VASP, shifted towards our DFT code", "charge": -1, "energy_eV": 5.4}, "HSE06": {"program": "our DFT code", "charge": -1, "energy_eV": 5.34, "by_charge_with_fermi_level_at_valence_band_top_eV": {"+5": -1.27, "+4": -0.83, "+3": 0.74, "0": 5.75, "−1": 8.48}}, "rev-vdW-DF2": {"program": "VASP, shifted towards our DFT code", "charge": -1, "energy_eV": 5.25}, "agreement": {"on_the_sign": "they agree", "spread_eV": 0.15, "spread_as_percent_of_the_mean_size": 3}}, "explaining_quantities": {"about": "These are for the first supercell, and the charges that came out stable, except those whose energy is only an estimate. Each functional relaxes from the last one's structure, and stops once it's predicted to gain under 8 meV more (16 in r²SCAN, after its first step), so distances may be a few hundredths of an Å off its own minimum, or still the last one's. One k-point can split bonds that should be equal, by as much as 6% for a soft centre in a narrow gap, and so a splitting of that size doesn't show a real distortion. A guest's move off its site may be false too. Orbitals are Kohn–Sham ones at the supercell's one k-point, which misses the band edges, and count from that functional's own valence-band top with no correction for the cell's charge, so they aren't transition levels. The nearest atoms needn't all be bonded.", "host_band_edges_on_r²SCAN's_structure_with_the_mean_potentials_aligned": {"r²SCAN": {"valence_band_top_eV": 0.0, "conduction_band_bottom_eV": 5.12}, "HSE06": {"valence_band_top_eV": -0.83, "conduction_band_bottom_eV": 5.42}}, "host_static_permittivity_in_r²SCAN_principal_values": [11.2, 11.2, 11.2], "r²SCAN": {"moments_and_shares": "within VASP's atomic spheres", "nearest_atoms_of_the_replaced_atom_Å": {"Al": [1.77, 1.92]}, "by_charge": {"+5": {"nearest_atoms_Å": {"O": [1.32]}, "guest_off_its_site_Å": 1.48, "largest_move_of_a_host_atom_Å": 1.27, "the_cell's_moment_μB": 0, "highest_filled_orbital": {"eV": -0.01, "percent_on_the_guest": 0}, "lowest_empty_orbital": {"eV": 1.13, "percent_on_the_guest": 46}}, "+4": {"nearest_atoms_Å": {"O": [1.42]}, "guest_off_its_site_Å": 1.4, "largest_move_of_a_host_atom_Å": 1.17, "the_cell's_moment_μB": 1, "moment_on_the_guest_μB": 0.5, "highest_filled_orbital": {"eV": 0.39, "percent_on_the_guest": 40}, "lowest_empty_orbital": {"eV": 2.7, "percent_on_the_guest": 55}}, "+3": {"nearest_atoms_Å": {"Al": [2.6]}, "guest_off_its_site_Å": 0.67, "the_cell's_moment_μB": 2, "moment_on_the_guest_μB": 0.94, "highest_filled_orbital": {"eV": 0.86, "percent_on_the_guest": 43}, "lowest_empty_orbital": {"eV": 2.99, "percent_on_the_guest": 53}}, "+1": {"nearest_atoms_Å": {"Al": [1.89, 1.98]}, "guest_off_its_site_Å": 0.25, "largest_move_of_a_host_atom_Å": 0.21, "the_cell's_moment_μB": 2, "moment_on_the_guest_μB": 1.08, "highest_filled_orbital": {"eV": -0.06, "percent_on_the_guest": 10}, "lowest_empty_orbital": {"eV": 1.72, "percent_on_the_guest": 61}}, "0": {"nearest_atoms_Å": {"Al": [1.84, 1.96]}, "guest_off_its_site_Å": 0.08, "largest_move_of_a_host_atom_Å": 0.07, "the_cell's_moment_μB": 1, "moment_on_the_guest_μB": 0.54, "highest_filled_orbital": {"eV": 0.79, "percent_on_the_guest": 54}, "lowest_empty_orbital": {"eV": 2.41, "percent_on_the_guest": 56}}, "-1": {"no_atom_moved_in_this_functional": true, "nearest_atoms_Å": {"Al": [1.79, 1.89]}, "guest_off_its_site_Å": 0.07, "largest_move_of_a_host_atom_Å": 0.11, "the_cell's_moment_μB": 0, "highest_filled_orbital": {"eV": 1.62, "percent_on_the_guest": 54}, "lowest_empty_orbital": {"eV": 5.4, "percent_on_the_guest": 0}}}}, "HSE06": {"moments_and_shares": "Hirshfeld's and Voronoi's, in our DFT code", "nearest_atoms_of_the_replaced_atom_Å": {"Al": [1.77, 1.93]}, "by_charge": {"+5": {"nearest_atoms_Å": {"O": [1.29]}, "guest_off_its_site_Å": 1.49, "largest_move_of_a_host_atom_Å": 1.29, "the_cell's_moment_μB": 0, "highest_filled_orbital": {"eV": 0.02, "percent_on_the_guest": 0}, "lowest_empty_orbital": {"eV": 2.9, "percent_on_the_guest": 48}}, "+4": {"nearest_atoms_Å": {"O": [1.4]}, "guest_off_its_site_Å": 1.42, "largest_move_of_a_host_atom_Å": 1.17, "the_cell's_moment_μB": 1, "moment_on_the_guest_μB": 0.58, "highest_filled_orbital": {"eV": 0.58, "percent_on_the_guest": 44}, "lowest_empty_orbital": {"eV": 4.22, "percent_on_the_guest": 55}}, "+3": {"nearest_atoms_Å": {"Al": [2.58]}, "guest_off_its_site_Å": 0.7, "the_cell's_moment_μB": 2, "highest_filled_orbital": {"eV": 0.86, "percent_on_the_guest": 47}, "lowest_empty_orbital": {"eV": 4.35, "percent_on_the_guest": 58}}, "0": {"nearest_atoms_Å": {"Al": [1.84, 1.96]}, "guest_off_its_site_Å": 0.09, "largest_move_of_a_host_atom_Å": 0.07, "the_cell's_moment_μB": 1, "moment_on_the_guest_μB": 0.71, "highest_filled_orbital": {"eV": 0.8, "percent_on_the_guest": 61}, "lowest_empty_orbital": {"eV": 3.56, "percent_on_the_guest": 68}}, "-1": {"no_atom_moved_in_this_functional": true, "nearest_atoms_Å": {"Al": [1.79, 1.89], "Y": [2.23]}, "guest_off_its_site_Å": 0.07, "largest_move_of_a_host_atom_Å": 0.11, "the_cell's_moment_μB": 0, "highest_filled_orbital": {"eV": 1.76, "percent_on_the_guest": 66}, "lowest_empty_orbital": {"eV": 6.59, "percent_on_the_guest": 1}}}}, "DD-RSH-CAM": {"moments_and_shares": "Hirshfeld's and Voronoi's, in our DFT code", "nearest_atoms_of_the_replaced_atom_Å": {"Al": [1.76, 1.92]}, "by_charge": {"+5": {"nearest_atoms_Å": {"O": [1.27]}, "guest_off_its_site_Å": 1.52, "the_cell's_moment_μB": 0, "highest_filled_orbital": {"eV": 0.01, "percent_on_the_guest": 0}, "lowest_empty_orbital": {"eV": 5.17, "percent_on_the_guest": 48}}, "+4": {"nearest_atoms_Å": {"O": [1.38]}, "guest_off_its_site_Å": 1.45, "largest_move_of_a_host_atom_Å": 1.17, "the_cell's_moment_μB": 1, "moment_on_the_guest_μB": 0.62, "highest_filled_orbital": {"eV": 0.56, "percent_on_the_guest": 43}, "lowest_empty_orbital": {"eV": 6.6, "percent_on_the_guest": 54}}, "+3": {"nearest_atoms_Å": {"Al": [2.56]}, "guest_off_its_site_Å": 0.75, "the_cell's_moment_μB": 2, "highest_filled_orbital": {"eV": 0.81, "percent_on_the_guest": 48}, "lowest_empty_orbital": {"eV": 6.71, "percent_on_the_guest": 56}}, "0": {"nearest_atoms_Å": {"Al": [1.85, 1.96]}, "guest_off_its_site_Å": 0.09, "largest_move_of_a_host_atom_Å": 0.08, "the_cell's_moment_μB": 1, "moment_on_the_guest_μB": 0.74, "highest_filled_orbital": {"eV": 1.1, "percent_on_the_guest": 64}, "lowest_empty_orbital": {"eV": 5.83, "percent_on_the_guest": 66}}, "-1": {"nearest_atoms_Å": {"Al": [1.79, 1.89], "Y": [2.24]}, "guest_off_its_site_Å": 0.07, "largest_move_of_a_host_atom_Å": 0.12, "the_cell's_moment_μB": 0, "highest_filled_orbital": {"eV": 2.04, "percent_on_the_guest": 68}, "lowest_empty_orbital": {"eV": 8.39, "percent_on_the_guest": 1}}}}}, "structure": {"host": {"relaxed_in": "r²SCAN", "relaxed_by": "our DFT code", "cell": {"a": 12.01}, "sites": [["Y", "24c", 0.125, 0, 0.25], ["Al", "16a", 0, 0, 0], ["Al", "24d", 0.375, 0, 0.25], ["O", "96h", 0.0307, 0.0504, 0.649]], "starting_structure": "a measured one from the Crystallography Open Database"}, "defect_in_r²SCAN": {"supercell_vectors_Å": [[6.005, 6.005, -6.005], [6.005, 6.005, 6.005], [6.005, -6.005, -6.005]], "the_16_nearest_atoms_from_the_guest_by_charge_Å": {"+5": [["O", 0.43, 0.01, 1.17], ["O", 0.49, 1.03, -0.68], ["Al", 1.33, 0.14, -2.2], ["O", 1.02, -2.48, 0.42], ["O", 0.03, -0.93, -2.62], ["Al", 0.29, -2.0, 1.92], ["Al", 1.38, 2.09, 1.22], ["O", -0.46, 2.43, 1.35], ["Y", -1.94, 2.09, -0.45], ["O", 2.51, -0.86, -1.4], ["Al", -1.78, -1.28, -2.18], ["O", -2.2, 0.57, -2.17], ["O", 2.93, 1.2, 0.69], ["O", -1.37, -1.84, 2.29], ["Y", 2.9, -1.22, 0.88], ["O", -2.84, 1.11, 1.36]], "+4": [["O", 0.67, -0.11, 1.14], ["O", 0.66, 1.03, -0.73], ["Al", 1.44, 0.08, -2.13], ["Y", -1.74, 1.93, -0.47], ["Al", 1.47, 1.89, 1.15], ["O", -0.35, 2.35, 1.35], ["Al", 0.44, -1.99, 1.84], ["O", 0.18, -1.02, -2.63], ["O", 1.16, -2.6, 0.38], ["Al", -1.63, -1.38, -2.2], ["O", -2.08, 0.46, -2.23], ["O", 2.65, -0.96, -1.43], ["O", -2.73, 1.03, 1.35], ["O", -1.22, -1.93, 2.26], ["O", 3.12, 1.1, 0.66], ["Y", 3.01, -1.28, 0.84]], "+3": [["O", 0.95, 0.12, 0.82], ["Al", 1.11, -1.65, 1.67], ["Y", -0.91, 2.35, -0.67], ["O", 1.53, 1.88, -0.97], ["Y", -2.32, -0.86, 0.89], ["Al", -0.9, -0.89, -2.34], ["O", -0.55, -1.58, 2.16], ["O", -2.05, 1.55, 1.18], ["O", 1.86, -2.18, 0.2], ["O", 0.89, -0.48, -2.73], ["O", -1.39, 0.94, -2.44], ["Al", 2.1, 0.67, -2.15], ["O", 0.36, 2.83, 1.18], ["O", -0.3, -2.6, -1.8], ["O", -2.59, -1.18, -1.55], ["Al", -0.82, 2.14, 2.33]], "+1": [["Al", 1.04, -0.55, 1.48], ["Al", -0.62, -0.48, -1.82], ["Y", -2.14, -0.54, 1.35], ["O", 0.02, -2.24, -1.3], ["O", 1.21, -0.12, -2.31], ["O", -1.17, 1.33, -2.04], ["O", -2.34, -0.83, -1.08], ["Y", -0.61, 2.68, -0.21], ["O", -0.23, -1.1, 2.53], ["O", 1.77, 2.1, -0.45], ["O", 2.1, -1.72, 0.74], ["O", 2.1, 0.74, 1.98], ["O", -1.73, 1.84, 1.62], ["Al", 2.42, 1.01, -1.69], ["O", -1.79, -2.88, 0.95], ["Al", -0.57, -3.48, -0.18]], "0": [["Al", 1.12, -0.68, 1.3], ["Al", -0.43, -0.65, -1.79], ["Y", -1.94, -0.65, 1.26], ["Y", -0.46, 2.38, -0.26], ["O", -1.06, 1.15, -2.17], ["O", -2.21, -1.02, -1.14], ["O", 1.36, -0.28, -2.38], ["O", -0.07, -1.28, 2.46], ["O", 1.95, 1.95, -0.53], ["O", 0.18, -2.46, -1.41], ["O", -1.66, 1.75, 1.63], ["O", 2.24, 0.55, 1.89], ["O", 2.23, -1.89, 0.66], ["Al", 2.58, 0.84, -1.76], ["O", 0.79, 2.95, 1.61], ["O", -1.64, -3.05, 0.87]], "-1": [["Al", 1.15, -0.64, 1.2], ["Al", -0.34, -0.64, -1.75], ["Y", -1.78, -0.63, 1.2], ["Y", -0.32, 2.24, -0.28], ["O", -2.15, -1.05, -1.22], ["O", -0.99, 1.13, -2.23], ["O", 0.06, -1.3, 2.47], ["O", 1.47, -0.29, -2.44], ["O", 0.29, -2.47, -1.44], ["O", -1.58, 1.78, 1.62], ["O", 2.12, 1.99, -0.57], ["O", 2.33, 0.54, 1.85], ["O", 2.31, -1.88, 0.63], ["Al", 2.66, 0.84, -1.79], ["O", 0.89, 2.94, 1.59], ["O", -1.55, -3.07, 0.84]]}}}, "notes": {"on all the methods": ["Charges from +5 to −1 were calculated, in a supercell of 80 atoms whose images lie 10.4 Å apart. There, at one mean-value k-point, away from Γ, VASP relaxed 145 defect structures with PBEsol, and then, with r²SCAN, the best at each charge that the defect held. A relaxation stops, often at its first step in the second functional, once it is predicted to gain under 4 meV more in the first or 8 meV in the second (16 after its first step), and that gain is counted. One that runs out of steps may have up to 50 meV left. The size correction (after Kumagai and Oba) uses a static permittivity of 11.2. Of the structures in PBEsol, 60 began from random distortions, at charges of +5, +4, +3, +2, +1, 0 and −1, and 25 of these came to no usable end. Where PBEsol left other forms near the best there, the lowest few were relaxed in r²SCAN too. Last, 18 in PBEsol began from the best structure of a nearby charge, which led to a lower state at a charge of +3. That stage, with its finds carried to nearby charges, lowered the first supercell's own state by 0.58 eV at +3.", "No charge more positive than +5 was calculated, though it may reach one, so a level may be missing, and the formation energy too high.", "Only the nearest neighbours are listed, so longer bonds may be left out.", "Every value leaves out spin–orbit coupling, which in r²SCAN hardly changes the host's gap.", "The host was relaxed with its symmetry kept. On a coarser k-mesh that both codes took, VASP's gap with the supercell's PAW files differs from our DFT code's in HSE06 by +0.012 eV (+0.2%).", "DD-RSH-CAM's share of exact exchange comes from the electronic permittivity in r²SCAN, and wasn't made self-consistent. Fitted to the screening in the random-phase approximation on r²SCAN's bands, its inverse range is 1.45 Å⁻¹.", "The search can still miss a lower structure. In 91 settled defects of a random sample, twelve further random starting structures at each charge that they held lowered the least energy at some Fermi level by over 0.1 eV in 11, in r²SCAN's first supercell. The median of those falls was 0.4 eV (17% of the gap), and the largest 1.9 eV. Counting unstable charges too, 27 of 424 states fell by over 0.1 eV. This record's values include no such further random structures.", "To scale any error here, 0.1 eV is 1.6% of this crystal's gap in HSE06. The tests and other runs of ours that the methods' notes cite mostly used earlier builds of the programs."], "on r²SCAN": ["Aligned by the mean electrostatic potential, HSE06's valence-band top lies 0.83 eV below r²SCAN's, and its conduction-band bottom 0.31 eV above r²SCAN's, whose gap is 5.12 eV with the supercell's settings. Unless it is said below, a deep level stays put while those edges move, so its depth changes by that edge's shift.", "With r²SCAN, VASP also relaxed the states that are stable or nearly so in a larger supercell, of 160 atoms whose images lie 12.0 Å apart, and corrected them likewise. That changed their energies by −0.20 eV at +5, −0.24 eV at +4, −0.06 eV at +3, −0.01 eV at +2, −0.01 eV at +1, −0.01 eV at 0 and −0.02 eV at −1. The results include those changes, while the structures and the relaxation that follows a capture are the first cell's. Any other charge takes the change of the nearest one that was repeated. A still larger cell might move (+4/+3) by up to as much again, either way.", "The level (+3/+1) takes more than one electron at once, but there the charge +2 lies 0.05 eV higher, so near that a negative U isn't shown.", "At a charge of −1, it has 2 Al at 1.79 to 1.89 Å and 2 Y at 2.24 to 2.28 Å, where O had 2 Al at 1.77 to 1.92 Å and 2 Y at 2.31 to 2.44 Å. At a charge of 0, with one unpaired electron and 70% of the atoms' spin on one N, it has 2 Al at 1.84 to 1.96 Å and 2 Y at 2.41 to 2.43 Å, where O had 2 Al at 1.77 to 1.92 Å and 2 Y at 2.31 to 2.44 Å. At a charge of +1, with two unpaired electrons and 71% of the atoms' spin on one N, it has 2 Al at 1.89 to 1.98 Å and 2 Y at 2.59 to 2.76 Å, where O had 2 Al at 1.77 to 1.92 Å and 2 Y at 2.31 to 2.44 Å, and lies 0.3 Å off the site.", "Of that relaxation, 0.42 eV is the correction for the cell's size, mostly for the ions' polarisation beyond it. The motion and its forces are only those within the cell. By the forces that set off that motion, the phonons' mean energy is 67 meV, and so the Huang–Rhys factor is 19. That makes the band 0.69 eV wide at half its height in the cold, and 0.74 eV at 300 K. The two states' parabolas cross 0.92 eV up, which is the classical barrier to capture without light. Any error in HSE06's gap passes into these energies. Stiff modes rule the phonons' mean energy, so the Huang–Rhys factor is a lower bound. The electron is taken from its band's edge, though by this method it first traps itself in this crystal, by perhaps 0.25 eV, which would lower the zero-phonon line by as much. In our tests of an earlier version of this method in GaN, emission peaks were 0.15 to 0.9 eV too low, or 4 to 26% of its gap.", "That near the valence-band top, and at so high a charge, (+5/+4) may not lie in the gap at all, given the error of the correction for the cell's size. At a charge of +5 the correction for the cell's size is 4.1 eV. It takes the charge as a point, and hasn't been tested here at so high a charge, so what rests on that state is less sure than usual.", "N₂ and O₂ are taken as no richer than at 1000 K and 1 bar, and all else is at 0 K. With the Fermi level less than 0.86 eV above the valence-band top, or less than 0.88 eV below the conduction-band bottom, its energy is below zero, so it would form until it had pushed the Fermi level back.", "The size correction reaches 4.1 eV in the first supercell, so the energy at a charge of +5 and +4 is less sure. The level (+5/+4) lies inside r²SCAN's own valence band, and would leave the gap if it moved with that edge to HSE06's. By this method, the last hole at a charge of +5 is bound hardly more deeply, if at all, than one that traps itself in the perfect crystal, which gains 0.66 eV with its self-interaction avoided. So it may belong or pass to the host, and that charge may not be stable. Its structure at a charge of +5 isn't described here, and may differ by bonds that are broken or made. HSE06 often makes so wide a gap too narrow, by a few tenths of an eV or, in the widest, by over 2 eV, so levels may lie further from one edge or both than is given, and one just inside the true gap may be missed. The edges' error also passes into the formation energies of charged states, and of those with a shallow or localised carrier.", "The chemical potentials rest on energies at 0 K in r²SCAN, by our DFT code, of the elements, the host and any competing phases, each relaxed within its symmetry and searched for lower magnetic states in small cells. Those phases were picked from lists of known and predicted crystals by earlier calculations and learned potentials' estimates, so one may have been missed. Unmeasured cells that seem to be only the host with a little of the guest weren't counted."], "on HSE06": ["Our DFT code then relaxed the perfect cell and eight of the defect's structures in HSE06, on the same lattice. The perfect cell's atoms moved by up to 0.01 Å, which gained 0.02 eV, and the defect's structures were given the same moves beforehand. The valence-band top and the gap of 6.28 eV are HSE06's by our DFT code for the crystal's own cell, whose atoms were relaxed likewise, but on a k-mesh and with its symmetry kept. That widened the gap by 0.03 eV.", "At each structure's end our DFT code searched for a lower electronic state, with the net spin free. The atoms were held in that search, so it can miss a state that is lower only once they have moved. For the states that count it found none more than 0.03 eV lower.", "With r²SCAN, VASP also relaxed the states that are stable or nearly so in a larger supercell, of 160 atoms whose images lie 12.0 Å apart, and corrected them likewise. That changed their energies by −0.20 eV at +5, −0.24 eV at +4, −0.06 eV at +3, −0.01 eV at +2, −0.01 eV at +1, −0.01 eV at 0 and −0.02 eV at −1. HSE06 wasn't run in that cell, and its energies at those charges are given the same changes. A still larger cell might move a level by up to as much again, either way. Any other charge takes the change of the nearest one that was repeated.", "As the Fermi level rises through the gap, the defect's charge goes from +5 to +4, then +3, then 0, then −1. (+5/+4) lies 0.44 eV above the valence-band top and 5.85 eV below the conduction-band bottom. (+4/+3) lies 1.57 eV above the valence-band top and 4.72 eV below the conduction-band bottom. (+3/0) lies 1.67 eV above the valence-band top and 4.61 eV below the conduction-band bottom. It takes more than one electron at once, but there the charge +2 lies 0.01 eV higher and +1 lies 0.03 eV higher, so near that a negative U isn't shown. (0/−1) lies 2.74 eV above the valence-band top and 3.55 eV below the conduction-band bottom.", "Counting from the valence-band top, the study from r²SCAN's energies, in HSE06's gap of 6.25 eV on r²SCAN's structure, has (+5/+4) at 0.16 eV; (+4/+3) at 1.39 eV; (+3/+1) at 1.47 eV; (+1/0) at 1.67 eV; (0/−1) at 2.85 eV.", "At a charge of −1, it has 2 Al at 1.79 to 1.89 Å and 2 Y at 2.23 to 2.28 Å, where O had 2 Al at 1.77 to 1.93 Å and 2 Y at 2.30 to 2.44 Å. At a charge of 0, with one unpaired electron and 71% of the atoms' spin on one N, it has 2 Al at 1.84 to 1.96 Å and 2 Y at 2.40 to 2.43 Å, where O had 2 Al at 1.77 to 1.93 Å and 2 Y at 2.30 to 2.44 Å.", "At a charge of +1 it can rearrange, but the best such structure that was found misses being stable by 0.03 eV where it comes nearest: it has 1 O at 1.57 Å, 2 Al at 1.86 to 2.06 Å and 1 Y at 2.38 Å, where O had 2 Al at 1.77 to 1.93 Å and 2 Y at 2.30 to 2.44 Å (of which 1 Y is now 2.85 Å away), and lies 0.6 Å off the site, and one O atom has moved 0.8 Å towards the defect's site.", "The defect's own relaxation in HSE06 gained 0.09 eV at +5, 0.05 eV at +4, 0.03 eV at +3, 0.03 eV at +2, 0.01 eV at +1, 0.01 eV at 0 and 0.00 eV at −1.", "At a charge of 0 the defect can capture an electron from the conduction-band bottom, which frees 3.55 eV. Of that relaxation, 0.42 eV is the correction for the cell's size, mostly for the ions' polarisation beyond it. The motion and its forces are only those within the cell. By the forces that set off that motion, the phonons' mean energy is 68 meV, and so the Huang–Rhys factor is 18. That makes the band 0.68 eV wide at half its height in the cold, and 0.73 eV at 300 K. The two states' parabolas cross 1.1 eV up, which is the classical barrier to capture without light. Any error in HSE06's gap passes into these energies. Stiff modes rule the phonons' mean energy, so the Huang–Rhys factor is a lower bound. This hybrid's light, as it's calculated here, wasn't checked against measurement.", "At a charge of +5 the correction for the cell's size is 3.9 eV. It takes the charge as a point, and hasn't been tested here at so high a charge, so what rests on that state is less sure than usual.", "In the study in r²SCAN, the last hole at a charge of +5 is bound hardly more deeply, if at all, than one that traps itself in the perfect crystal, which gains 0.66 eV with its self-interaction avoided. So it may belong or pass to the host, and that charge may not be stable. HSE06 often makes so wide a gap too narrow, by a few tenths of an eV or, in the widest, by over 2 eV, so levels may lie further from one edge or both than is given, and one just inside the true gap may be missed.", "The search can miss holes that are trapped on separate anions, and the hybrid was given a further start for them only where its notes say so, on one choice of atoms. So a state with several holes may lie lower than any here, by some tenths of an eV or more, which would move or add levels on the valence band's side."], "on DD-RSH-CAM": ["Our DFT code then relaxed the perfect cell and nine of the defect's structures in DD-RSH-CAM, on the same lattice. The perfect cell's atoms moved by up to 0.02 Å, which gained 0.08 eV, and the defect's structures were given the same moves beforehand. The valence-band top and the gap of 8.08 eV are DD-RSH-CAM's by our DFT code for the crystal's own cell, whose atoms were relaxed likewise, but on a k-mesh and with its symmetry kept. That widened the gap by 0.01 eV. DD-RSH-CAM's share of exact exchange falls from 100% at short range to 29% at long range, which is the inverse of the crystal's electronic permittivity, and is half way between at 0.3 Å.", "At each structure's end our DFT code searched for a lower electronic state, with the net spin free. The atoms were held in that search, so it can miss a state that is lower only once they have moved. For the states that count it found none more than 0.03 eV lower.", "At a charge of +1 the defect was also relaxed from the structure and spin that it has in HSE06, which gave no clearly lower state that it holds tightly.", "With r²SCAN, VASP also relaxed the states that are stable or nearly so in a larger supercell, of 160 atoms whose images lie 12.0 Å apart, and corrected them likewise. That changed their energies by −0.20 eV at +5, −0.24 eV at +4, −0.06 eV at +3, −0.01 eV at +2, −0.01 eV at +1, −0.01 eV at 0 and −0.02 eV at −1. DD-RSH-CAM wasn't run in that cell, and its energies at those charges are given the same changes. A still larger cell might move a level by up to as much again, either way. Any other charge takes the change of the nearest one that was repeated.", "As the Fermi level rises through the gap, the defect's charge goes from +5 to +4, then +3, then 0, then −1. (+5/+4) lies 1.61 eV above the valence-band top and 6.47 eV below the conduction-band bottom. (+4/+3) lies 2.69 eV above the valence-band top and 5.38 eV below the conduction-band bottom. (+3/0) lies 2.95 eV above the valence-band top and 5.13 eV below the conduction-band bottom. It takes more than one electron at once (negative U), and there the charge +2 lies 0.15 eV higher and +1 lies 0.03 eV higher. (0/−1) lies 4.08 eV above the valence-band top and 3.99 eV below the conduction-band bottom.", "Counting from the valence-band top, the study from r²SCAN's energies, in HSE06's gap of 6.3 eV, has (+5/+4) at 0.16 eV; (+4/+3) at 1.39 eV; (+3/+1) at 1.47 eV; (+1/0) at 1.67 eV; (0/−1) at 2.85 eV.", "At a charge of −1, it has 2 Al at 1.79 to 1.89 Å and 2 Y at 2.24 to 2.27 Å, where O had 2 Al at 1.76 to 1.92 Å and 2 Y at 2.30 to 2.46 Å. At a charge of 0, with one unpaired electron and 74% of the atoms' spin on one N, it has 2 Al at 1.85 to 1.96 Å and 2 Y at 2.41 to 2.45 Å, where O had 2 Al at 1.76 to 1.92 Å and 2 Y at 2.30 to 2.46 Å. At a charge of +4, with one unpaired electron and 61% of the atoms' spin on one N, it has 2 O at 1.30 to 1.38 Å and 1 Y at 2.64 Å, where O had 2 Al at 1.76 to 1.92 Å and 2 Y at 2.30 to 2.46 Å (of which 1 Y is now 3.53 Å away and 2 Al are now 2.76 to 3.12 Å away), and lies 1.5 Å off the site, and one Al atom has moved 1.2 Å away from the defect's site.", "The defect's own relaxation in DD-RSH-CAM gained 0.30 eV at +5, 0.16 eV at +4, 0.09 eV at +3, 0.10 eV at +2, 0.03 eV at +1, 0.01 eV at 0 and 0.01 eV at −1.", "At a charge of −1 the defect can capture a hole from the valence-band top, which frees 4.08 eV. Of that relaxation, 0.44 eV is the correction for the cell's size, mostly for the ions' polarisation beyond it. The motion and its forces are only those within the cell. By the forces that set off that motion, the phonons' mean energy is 71 meV, and so the Huang–Rhys factor is 19. That makes the band 0.72 eV wide at half its height in the cold, and 0.77 eV at 300 K. The two states' parabolas cross 1.5 eV up, which is the classical barrier to capture without light. Any error in DD-RSH-CAM's gap passes into these energies. Stiff modes rule the phonons' mean energy, so the Huang–Rhys factor is a lower bound. This hybrid's light, as it's calculated here, wasn't checked against measurement.", "At a charge of +5 the correction for the cell's size is 3.9 eV. It takes the charge as a point, and hasn't been tested here at so high a charge, so what rests on that state is less sure than usual.", "In the study in r²SCAN, the last hole at a charge of +5 is bound hardly more deeply, if at all, than one that traps itself in the perfect crystal, which gains 0.66 eV with its self-interaction avoided. So it may belong or pass to the host, and that charge may not be stable. In our tests on oxides of Zn, Cd or main-group metals, DD-RSH-CAM's gap was usually wider than the measured one, in nine of them by 0.7 eV on average. So this gap may be too wide, and levels may lie nearer one edge or both than is given.", "The search can miss holes that are trapped on separate anions, and the hybrid was given a further start for them only where its notes say so, on one choice of atoms. So a state with several holes may lie lower than any here, by some tenths of an eV or more, which would move or add levels on the valence band's side."]}, "run_times": ["HSE06 single point, with a search for lower states, in our DFT code (80 atoms): 19 s on one H200.", "HSE06 relaxation, with a search for lower states, in our DFT code (80 atoms): 14 s on one H100.", "HSE06 band edges of the host in our DFT code (80 atoms): 66 s on 16 vCPUs (AMD EPYC).", "HSE06 relaxation of the host's own cell in our DFT code (80 atoms): 94 s on 8 vCPUs (AMD EPYC).", "HSE06 band edges of the host in our DFT code (80 atoms): 434 s on 8 vCPUs (Intel Xeon).", "HSE06 relaxation, with a search for lower states, in our DFT code, 8 runs (80 atoms): 544 to 1,732 s each on 8 vCPUs (Intel Xeon).", "DD-RSH-CAM single point, with a search for lower states, in our DFT code (80 atoms): 29 s on one H200.", "DD-RSH-CAM relaxation, with a search for lower states, in our DFT code (80 atoms): 17 s on one H200.", "DD-RSH-CAM band edges of the host in our DFT code (80 atoms): 80 s on 16 vCPUs (AMD EPYC).", "DD-RSH-CAM relaxation of the host's own cell in our DFT code (80 atoms): 570 s on 8 vCPUs (Intel Xeon).", "DD-RSH-CAM band edges of the host in our DFT code (80 atoms): 540 s on 8 vCPUs (Intel Xeon).", "DD-RSH-CAM relaxation, with a search for lower states, in our DFT code, 9 runs (80 atoms): 616 to 3,411 s each on 8 vCPUs (AMD EPYC, Intel Xeon).", "HSE06 single point, with a search for lower states, in our DFT code (80 atoms): 93 s on 8 vCPUs (AMD EPYC).", "DD-RSH-CAM single point, with a search for lower states, in our DFT code (80 atoms): 714 s on 8 vCPUs (AMD EPYC).", "HSE06 single point of a reference in our DFT code, 2 runs (2 atoms): 6 to 10 s each on 8 vCPUs (AMD EPYC).", "r²SCAN single point, with a search for lower states, in our DFT code, 7 runs (80 atoms): 51 to 251 s each on 8 vCPUs (AMD EPYC, Intel Xeon).", "r²SCAN single point of a reference in our DFT code, 2 runs (2 atoms): 3 to 9 s each on 8 vCPUs (AMD EPYC).", "G₀W₀ of the host in our DFT code (80 atoms): 156 s on 16 vCPUs (Intel Xeon).", "G₀W₀ of a doped supercell in our DFT code, 2 runs (80 atoms): 67 to 70 s each on 16 vCPUs (AMD EPYC)."]}